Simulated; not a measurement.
{"formula": "Pt3ZnB", "space_group": "R-3m", "property": "Bader charges", "method": {"name": "r²SCAN, with Bader's analysis of the density", "program": "our DFT code", "known_error": "In our tests on over 100 crystals, our DFT code's and VASP's mean charges of an element differed by 0.01 e in the median, and by about 0.3 e at most, in perchlorates, where our DFT code's match a calculation with all the electrons."}, "notes": ["A Bader charge is not an oxidation state: in a salt it's usually smaller, and in an alloy it also counts how the atoms share the space.", "Our own script averages the atoms' charges, and gives any maximum of the density on a bond between two like atoms of a non-metal or metalloid to those atoms.", "Electrons between the atoms, as in an electride, count as an atom's unless the density has a maximum there.", "The values leave out spin–orbit coupling."], "structure": {"cell": {"a": 5.532, "c": 16.127}, "sites": [["Pt", "18h", 0.1659, 0.8341, 0.4226], ["Zn", "6c", 0, 0, 0.1089], ["B", "6c", 0, 0, 0.3324]], "relaxed_in": "r²SCAN", "starting_structure": "a calculated one from the Open Quantum Materials Database"}, "values": {"mean_charges_e": {"Pt": -0.4, "Zn": 0.69, "B": 0.5}, "mean_basin_volumes_Å3": {"Pt": 17.7, "Zn": 12.4, "B": 5.8}}, "ground_state": {"method": "r²SCAN", "program": "our DFT code", "energy_above_hull_meV_per_atom": 0, "magnetic_order": "none"}, "run_times": {"this_property": ["Our DFT code, r²SCAN single point with Bader charges (10 atoms, 675 k-points): 32 s on 4 vCPUs (AMD EPYC)."]}}